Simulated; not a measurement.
{"material": "amorphous Si₇₄Mg₂₆ oxynitride with 16% N", "family": "silicate glasses and oxynitrides", "design": {"base": "Si", "second": "Mg", "second_percent": 26, "third": null, "third_percent": 0, "fourth": null, "fourth_percent": 0, "nitrogen": 16}, "nominal_atomic_percent": {"Mg": 9.96, "N": 9.87, "O": 51.83, "Si": 28.34}, "method": "The learned potential PET-MAD-S 1.6 cooled 6 melts of about 101 atoms (starting temperature 3900 to 4300 K) at 86 to 95 K/ps, with its pressure corrected to DFT's, to 45% of their starting temperature, and then to 300 K in a few ps. r²SCAN+rVV10 then relaxed each glass's atoms and volume at 0 K. Springs kept the hot anions from pairing. So fast a quench leaves more disorder than a real glass has, and the composition may really crystallise or unmix. VASP then calculated the cells in r²SCAN+rVV10 at one k-point, without spin. A cell counts as relaxed if no force is over 0.15 eV/Å. A learned potential proposes how the ions follow a strain or a field, and directions in which it slides are pinned. That can leave one cell's modulus a fifth too high. The moduli are Voigt's averages, an upper bound. Neighbours are counted within 1.32 times the cation's usual distance to its three nearest anions, and their means are over the cations. The mean bond length averages each kind of bond's median. The formation energy is from the elements' crystals and molecules, whose runs had their own cutoff and k-meshes, with no correction. The electrons' responses are plain r²SCAN's. The spectrum is of independent electrons on a finer mesh, with the empty bands raised by HSE06's shift. Tauc's line is fitted where α is 30,000 to 200,000 per cm, and no gap is given where it ends well below the cells' lowest transitions. The index is at 633 nm, from ε∞ in a finite field, with that spectrum's dispersion.", "check_against_measurements": {"summary": "Against measurements on dense films and bulk glasses of oxides and oxynitrides, this method's mean error, and its root-mean-square error in a change, were: density 1% low and 5% (45 cases); Young's modulus 18% low and 21% (29 cases); index 1% high and 3% (34 cases); dielectric constant κ 3% low and 37% (76 cases); Tauc gap 13% low and 23% (31 cases, and 1 with no value). Over amorphous materials of all sorts, they were 1% high and 2% for 50 bond lengths, and 1% high and 13% for 53 coordination numbers. No formation energy or thermal conductivity was compared.", "properties": {"density": {"bar": "met", "least_change_taken_as_resolved": "12%"}, "Young's modulus": {"bar": "missed, with an error in a change of 21% (23% among films), against a bar of 11% and 64% for predicting no change", "least_change_taken_as_resolved": "26%"}, "refractive index": {"bar": "missed, with an error in a change of 4.1% among films, against a bar of 3.5% and 19% for predicting no change", "least_change_taken_as_resolved": "7%"}, "dielectric constant κ": {"bar": "missed, with an error in a change of 37% (45% among films), against a bar of 15% and 90% for predicting no change", "least_change_taken_as_resolved": "57%"}, "Tauc gap": {"bar": "missed, with an error in a change of 23%, against a bar of 9% and 39% for predicting no change", "least_change_taken_as_resolved": "26%"}, "mean bond length": {"bar": "missed, with an error in a change of 2.7% among films, against a bar of 2% and 22% for predicting no change", "least_change_taken_as_resolved": "4%"}, "mean coordination number": {"bar": "missed, with an error in a change of 13% (15% among films), against a bar of 10% and 69% for predicting no change", "least_change_taken_as_resolved": "17%"}}}, "density_g_per_cm3": {"mean": 2.641, "standard_error": 0.042, "cells": 5}, "youngs_modulus_gpa": {"mean": 98.325, "standard_error": 5.951, "cells": 5}, "refractive_index": {"mean": 1.606, "standard_error": 0.008, "cells": 3}, "static_dielectric_constant": {"mean": 6.137, "standard_error": 0.097, "cells": 3}, "tauc_gap_ev": {"mean": 5.874, "standard_error": 0.073, "cells": 3}, "mean_coordination": {"mean": 4.124, "standard_error": 0.017, "cells": 5}, "mean_bond_length_angstrom": {"mean": 1.755, "standard_error": 0.004, "cells": 5}, "formation_energy_ev_per_atom": {"mean": -2.626, "standard_error": 0.008, "cells": 5}, "reuss_lower_bound_on_youngs_modulus_gpa": 77.385, "neighbours": {"Mg": {"N": {"number": 0.78, "median_distance_angstrom": 2.113}, "O": {"number": 3.68, "median_distance_angstrom": 2.018}}, "N": {"Mg": {"number": 0.78, "median_distance_angstrom": 2.113}, "Si": {"number": 2.48, "median_distance_angstrom": 1.715}}, "O": {"Mg": {"number": 0.7, "median_distance_angstrom": 2.018}, "Si": {"number": 1.722, "median_distance_angstrom": 1.628}}, "Si": {"N": {"number": 0.861, "median_distance_angstrom": 1.715}, "O": {"number": 3.146, "median_distance_angstrom": 1.628}}}, "spectrum": {"note": "Near and below the gap it includes the defect states that so fast a quench leaves.", "photon_energy_ev": [4.9, 5.4, 5.9, 6.4, 6.9, 7.4, 7.9, 8.4, 8.9], "epsilon_2": [0.003, 0.02, 0.041, 0.098, 0.194, 0.355, 0.561, 0.875, 1.239]}, "notes_on_the_results": {"remarks": ["Cell 2 gave no relaxation. The relaxation stalled.", "HSE06's highest filled and lowest empty levels at Γ, which may be a defect's, lie 4.77, 5.21, 5.18 eV apart in the cells. It puts the six levels on each side of the gap 1.02 eV further apart, on average, than r²SCAN does.", "Tauc's line is fitted to the cells' mean r²SCAN spectrum of independent electrons, raised by that much, where α is 30,000 to 200,000 cm⁻¹. α first reaches 10,000 cm⁻¹ at 6.00 eV and 100,000 cm⁻¹ at 7.75 eV.", "The cells' own indices are 1.591, 1.619, 1.609, and those cells' mean density is 2.593 g/cm³."]}, "run_times": ["melt and quench on the learned potential PET-MAD-S 1.6 (with VASP's single points, to correct its pressure), 6 runs (99 to 102 atoms): 6,532 to 6,983 s each on 4 vCPUs (AMD EPYC).", "r²SCAN+rVV10 relaxation in VASP, 6 runs (99 to 102 atoms): 187 to 717 s each on 16 vCPUs (AMD EPYC, Intel Xeon).", "r²SCAN response to a field in VASP, 3 runs (99 to 102 atoms): 764 to 1,174 s each on 16 vCPUs (AMD EPYC, Intel Xeon).", "r²SCAN response to a field in VASP (again, by damped steps, as the Born charges had missed their sum rule) (102 atoms): 1,306 s on 16 vCPUs (Intel Xeon).", "r²SCAN+rVV10 force constants in VASP, 3 runs (99 to 102 atoms): 406 to 900 s each on 16 vCPUs (AMD EPYC, Intel Xeon).", "r²SCAN+rVV10 elastic constants in VASP, 5 runs (99 to 102 atoms): 691 to 1,550 s each on 16 vCPUs (AMD EPYC, Intel Xeon).", "HSE06 levels in VASP, 3 runs (99 to 102 atoms): 106 to 259 s each on 16 vCPUs (AMD EPYC, Intel Xeon).", "r²SCAN optical spectrum in VASP, 3 runs (99 to 102 atoms): 341 to 477 s each on 16 vCPUs (AMD EPYC, Intel Xeon)."]}